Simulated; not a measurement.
{"formula": "Ca2GaSi3", "space_group": "Imm2", "property": "plasma frequency and Fermi velocity", "method": {"name": "r²SCAN", "program": "The DFT code and BoltzTraP2 26.3.1", "known_error": "In our tests on 28 metals, its plasma frequencies missed the measured ones by 13% in the median and were mostly too high, most of all in the magnets Fe and FeSn, at 1.7 and 2.6 times the measured."}, "notes": ["BoltzTraP2 interpolated the bands from 711 irreducible k-points. The sums over the Fermi surface are at 300 K, without spin–orbit coupling. The plasma frequency is Drude's, unscreened. All electrons are taken to have one mean free path λ, which isn't calculated. Correlations that make electrons heavier are left out."], "structure": {"cell": {"a": 4.181, "b": 4.246, "c": 13.983}, "sites": [["Ca", "2a", 0, 0, 0], ["Ca", "2b", 0, 0.5, 0.245], ["Ga", "2a", 0, 0, 0.4144], ["Si", "2a", 0, 0, 0.5838], ["Si", "2b", 0, 0.5, 0.663], ["Si", "2b", 0, 0.5, 0.8277]], "relaxed_in": "r²SCAN", "starting_structure": "a calculated one from the Alexandria database"}, "values": {"plasma_frequency_eV": 4.25, "rms_fermi_velocity_1e5_m_per_s": 6.84, "resistivity_times_mean_free_path_1e-16_ohm_m2": 19.7, "lowest_plasma_frequency_eV": 3.51, "highest_plasma_frequency_eV": 5.06, "resistivity_times_mean_free_path_along_best_axis_1e-16_ohm_m2": 14.3, "resistivity_times_mean_free_path_along_worst_axis_1e-16_ohm_m2": 27.4}, "ground_state": {"method": "r²SCAN", "program": "dft", "energy_above_hull_meV_per_atom": 18, "magnetic_order": "none"}, "notes_on_the_results": {"notes": ["The plasma frequency is 5.06 eV along b, 4.02 along a and 3.51 along c, with a root mean square of 4.25. On their own k-mesh, these sums have 0.31 states per eV and atom at the Fermi level.", "The resistivity times λ is 14.3 × 10⁻¹⁶ Ω m² along b, 21.6 along a and 27.4 along c, with a harmonic mean of 19.7."]}, "run_times": {"this_property": ["r²SCAN single point with band energies (6 atoms, 392 k-points, bands at 110 k-points): 23 s on 4 vCPUs (AMD EPYC).", "r²SCAN single point with band energies, 4 runs (6 atoms, 392 k-points): from 11 s (bands at 320 k-points) to 25 s (bands at 711 k-points) on 16 vCPUs (AMD EPYC), summing to 61 s.", "BoltzTraP2, band interpolation and Boltzmann transport, 3 runs (6 atoms, 3 bands): from 6 s (110 irreducible k-points) to 8 s (711 irreducible k-points) on 4 vCPUs (AMD EPYC), summing to 21 s.", "Together these used 19 vCPU-minutes."]}}